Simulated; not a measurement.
{"material": "amorphous MgAl₂O₄", "defect": "interstitial Li", "method": "These results are calculated by density functional theory, in the hybrid HSE06 unless a key names another functional. The film is modelled by 6 periodic cells, with no surface, which were chosen from 8 for a low energy and a wide gap. First the learned potential PET-MAD-S 1.6 quenched them from the melt at about 60 K/ps, with springs to keep hot anions from pairing. r²SCAN then aged each by keeping whichever of over 100 local disturbances lowered it, and r²SCAN+rVV10 relaxed it to zero stress. Plain r²SCAN then relaxed its atoms once more. Each site is a random hollow of a cell. The film only relaxes about the defect, and isn't melted or annealed with it, so an impurity that was there during growth may be bonded otherwise. The search can move the defect by a bond or more, and to another place at each charge. Our plane-wave PAW DFT code relaxed each charge at fixed volume and spin, first in r²SCAN (500 eV) from distorted starts and from the neighbouring charges' structures, and then in HSE06 (450 eV) from the best of those, at the k-point (¼, ¼, ¼), with Γ too for the band edges. Spin–orbit coupling and zero-point motion are left out. Charged cells have Kumagai and Oba's correction, and vertical levels that of Gake et al., both in our own code, with the film's dielectric constants from perturbation theory in r²SCAN, at Γ in one to three of its cells.", "known_error": "In our tests, mostly on vacancies, H and main-group guests in oxides and nitrides, a site's thermodynamic level in HSE06 moved by 0.05 eV in VASP at the same structures (root mean square), by 0.2 in a cell four times as large, and by 0.2 with 60% more starts, which moved a mean of six sites by 0.1. Most hardly moved, and a few by 1 eV or more. Those starts moved HSE06's vertical levels by 0.4 eV, and formation energies in both HSE06 and r²SCAN by 0.2, apart from two sites in Si₃N₄. Where we compared them, HSE06's gaps of such cells lay from about 1.5 eV under measured ones (SiO₂ and AlN) to about 1 over (Nb₂O₅), so whether a level near an edge is in a real film's gap isn't settled.", "check_against_measurements": "In HSE06, eleven vertical levels in amorphous oxides were 0.9 eV from measured absorption, photoemission and detrapping energies (root mean square), which misses our bar of 0.6, though an absorption also has the attraction that these leave out. The error in a change was 1.2 eV, against 2.1 for predicting none. HSE06's thermodynamic levels in two silicate glasses failed against redox potentials in melts: under 80% of pairs were in order, and changes were worse than predicting none. A melt compensates each charge and these cells don't, and the errors follow the defect's charge, by about 1 eV for each unit.", "definitions": "A level is the Fermi level at which two relaxed charges are equal in energy, whatever barrier lies between them. A vertical level keeps the atoms of its first charge, and has no attraction between electron and hole. Each method's edges are its own highest filled and lowest empty levels of the same cell with nothing added. They can be tail states, and they and the film's own traps can lie on the miscoordinated atoms that a fast quench leaves. U is the level at which a charge gains an electron less that at which it loses one. It is given only at sites where every carrier is on or beside the defect, and the spin on the Li changes in both steps with no bond between anions made or broken, so its mean needn't be the difference of the mean levels. A carrier counts as spread if under about half of it lies in a sphere of 15 atoms' volume. So small a cell can't hold a shallow, hydrogen-like state. A state with no unpaired electron is spin-restricted. Each method has its own state of each charge, which is the lowest that it found, except that one with a spread carrier has to be 0.7 eV lower to count, and one with a carrier trapped elsewhere 0.5 eV. Charges that weren't tried can be lower, as the film itself can trap further carriers. A bond is any contact within 0.45 Å of the covalent radii's sum that no third atom bridges at over 80°. Formation energies have the Fermi level at the method's own valence edge, and exchange atoms with bcc Li. They leave out what the glass itself gained, where undoing the defect shows a gain. If the Li held all the change, its formal valence would be the charge. An atom's spin or share is that in its Voronoi cell.", "charges_tried": ["+1", "0"], "site": "1 of 6", "place_angstrom": [2.52, 1.29, 6.96], "the_host_cells_atoms_by_number_of_bonds_in_r2scan": {"Al": {"4": 15, "5": 14, "6": 1}, "Mg": {"4": 8, "5": 6, "6": 1}, "O": {"2": 1, "3": 34, "4": 25}}, "structure_before_relaxing_made_from_the_r2scan_host": {"lattice_angstrom": [[10.447, 0.019, -0.04], [0.021, 10.266, 0.181], [-0.04, 0.179, 10.483]], "positions_angstrom": {"Al1": [1.26, 9.81, 3.85], "Al2": [0.5, 5.47, 6.06], "Al3": [0.88, 9.59, 0.73], "Al4": [9.5, 1.02, 5.87], "Al5": [7.28, 7.59, 9.92], "Al6": [8.82, 6.41, 8.09], "Al7": [5.81, 3.59, 3.94], "Al8": [3.01, 1.25, 1.59], "Al9": [2.69, 9.31, 6.82], "Al10": [2.61, 4.46, 4.42], "Al11": [8.78, 2.96, 1.05], "Al12": [8.59, 1.31, 3.38], "Al13": [6.08, 1.05, 8.55], "Al14": [-0.02, 8.35, 6.32], "Al15": [10.11, 1.51, 8.99], "Al16": [6.67, 5.59, 6.21], "Al17": [2.53, 4.34, 1.5], "Al18": [4.44, 6.99, 9.82], "Al19": [10.18, 4.74, 2.85], "Al20": [4.85, 5.85, 2.76], "Al21": [2.59, 7.57, 1.63], "Al22": [6.97, 7.8, 2.28], "Al23": [10.04, 7.88, 3.13], "Al24": [8.16, 9.79, 7.99], "Al25": [4.93, 3.29, 6.98], "Al26": [8.31, 9.95, 0.69], "Al27": [6.52, 5.01, 0.51], "Al28": [3.02, 1.26, 8.93], "Al29": [1.56, 2.87, 6.96], "Al30": [5.95, 0.3, 2.87], "Mg31": [8.68, 3.75, 5.47], "Mg32": [3.55, 6.3, 6.71], "Mg33": [9.9, 6.55, 0.6], "Mg34": [7.75, 8.5, 5.01], "Mg35": [5.0, 9.57, 0.45], "Mg36": [0.29, 4.43, 9.39], "Mg37": [1.4, 7.34, 9.02], "Mg38": [5.56, 8.5, 7.25], "Mg39": [3.33, 4.59, 9.17], "Mg40": [4.09, 8.54, 4.29], "Mg41": [5.49, 2.54, 1.22], "Mg42": [0.75, 2.35, 4.04], "Mg43": [7.63, 3.83, 8.84], "Mg44": [6.4, 1.0, 5.35], "Mg45": [3.48, 1.31, 4.71], "O46": [8.1, 4.94, 7.19], "O47": [8.33, 7.61, 3.38], "O48": [6.29, 2.11, 3.04], "O49": [1.29, 7.9, 0.38], "O50": [3.16, 6.56, 8.63], "O51": [5.9, 4.55, 2.19], "O52": [6.51, 10.25, 7.29], "O53": [3.9, 7.97, 0.52], "O54": [0.26, 6.43, 2.46], "O55": [2.41, 2.96, 5.32], "O56": [3.41, 2.98, 7.92], "O57": [8.26, 8.09, 8.47], "O58": [1.31, 1.8, 8.44], "O59": [5.7, 8.05, 9.17], "O60": [10.15, 0.65, 4.17], "O61": [3.54, 2.92, 1.36], "O62": [8.13, 1.91, 5.16], "O63": [8.53, 8.11, 0.65], "O64": [0.98, 4.48, 7.48], "O65": [10.07, 4.85, 4.65], "O66": [2.24, 0.46, 0.18], "O67": [4.96, 10.26, 4.51], "O68": [8.47, 1.17, 1.51], "O69": [6.98, 4.56, 4.82], "O70": [6.47, 6.74, 0.97], "O71": [3.47, 0.06, 7.75], "O72": [7.61, 5.84, 9.54], "O73": [6.65, 9.45, 1.67], "O74": [9.95, 10.44, 10.28], "O75": [6.72, 7.32, 6.18], "O76": [9.02, 9.45, 6.33], "O77": [9.4, 4.67, 1.2], "O78": [1.54, 4.07, 2.99], "O79": [4.29, 4.69, 4.03], "O80": [7.11, 3.31, 0.3], "O81": [9.12, 1.01, 7.67], "O82": [9.45, 2.94, 2.91], "O83": [1.84, 4.65, 10.42], "O84": [4.72, 1.17, 9.65], "O85": [0.08, 2.43, 6.05], "O86": [3.9, 8.13, 6.25], "O87": [7.34, 0.18, 9.45], "O88": [1.24, 8.59, 7.5], "O89": [9.44, 2.98, 9.72], "O90": [2.2, 10.16, 5.4], "O91": [4.61, 0.6, 1.73], "O92": [6.28, 2.67, 7.94], "O93": [7.46, 10.18, 4.02], "O94": [10.21, 6.29, 9.2], "O95": [5.47, 7.4, 3.31], "O96": [2.14, 5.79, 5.45], "O97": [2.59, 8.63, 3.02], "O98": [5.09, 2.52, 5.4], "O99": [3.23, 5.92, 1.98], "O100": [0.41, 8.31, 4.65], "O101": [2.06, 1.15, 3.04], "O102": [4.9, 5.28, 10.12], "O103": [0.18, 9.35, 2.34], "O104": [5.09, 5.05, 6.88], "O105": [9.89, 6.76, 6.63], "Li106": [2.52, 1.29, 6.96]}}, "gap_in_hse06_ev": 5.34, "gap_in_r2scan_ev": 4.27, "levels": [{"charges": "+1/0", "above_valence_edge_in_hse06_ev": 5.29, "below_conduction_edge_in_hse06_ev": 0.05, "above_valence_edge_in_r2scan_ev": 4.42, "notes_on_hse06": ["Here the spin changes on the atoms beside the Li, and hardly on the Li itself."]}], "vertical_levels": [{"from_charge": "0", "to_charge": "+1", "above_valence_edge_in_hse06_ev": 2.94, "below_conduction_edge_in_hse06_ev": 2.4}], "states_in_hse06": [{"charge": "+1", "unpaired_electrons": 0, "lowest_of_the_charges_tried_at_fermi_levels": "below 5.29 eV", "formation_energy_in_r2scan_ev": -3.09, "correction_included_in_hse06_ev": 0.28, "bonds_of_the_added_Li": "O at 1.92, O at 1.93, O at 1.99, O at 2.05, O at 2.30 Å", "unpaired_electrons_tried_in_either_method": [0], "starts": {"HSE06": 1, "r²SCAN": 7}, "largest_force_ev_per_angstrom": 0.024, "relaxed_positions_of_atoms_that_moved_over_0.15_angstrom": {"Al15": [10.03, 1.58, 9.12], "Al29": [1.71, 2.8, 7.02], "Mg31": [8.53, 3.84, 5.48], "Mg41": [5.47, 2.67, 1.35], "O58": [1.26, 1.94, 8.7], "O62": [8.3, 1.96, 5.22], "O64": [0.81, 4.28, 7.4], "O65": [10.12, 4.61, 4.69], "O71": [2.96, 0.26, 7.61], "O77": [9.24, 4.69, 1.27], "O81": [9.26, 0.93, 7.7], "O84": [4.67, 0.94, 9.48], "O85": [0.63, 1.69, 6.18], "O90": [2.4, 9.9, 5.21], "O91": [4.69, 0.71, 1.67], "Li106": [1.04, 0.36, 7.51]}}, {"charge": "0", "unpaired_electrons": 1, "carriers": "on or beside the defect", "lowest_of_the_charges_tried_at_fermi_levels": "above 5.29 eV", "formation_energy_in_r2scan_ev": 1.33, "bonds_of_the_added_Li": "O at 1.86, O at 1.94, O at 1.99, O at 2.13, O at 2.23 Å", "atoms_with_most_spin": [{"atom": "Al28", "spin": 0.34, "from_the_added_atom_angstrom": 2.5, "bonds": "O at 1.78, O at 1.85, O at 1.88, O at 1.92 Å"}], "unpaired_electrons_tried_in_either_method": [1], "starts": {"HSE06": 1, "r²SCAN": 13}, "largest_force_ev_per_angstrom": 0.02, "relaxed_positions_of_atoms_that_moved_over_0.15_angstrom": {"Al28": [2.85, 0.73, 8.99], "Al29": [1.79, 2.75, 7.03], "Mg31": [8.55, 3.83, 5.47], "Mg38": [5.73, 8.43, 7.25], "Mg40": [3.97, 8.67, 4.29], "Mg41": [5.47, 2.69, 1.37], "Mg45": [3.46, 1.25, 4.97], "O56": [3.37, 3.34, 7.81], "O58": [1.33, 1.8, 8.67], "O62": [8.25, 1.97, 5.23], "O64": [0.75, 4.2, 7.4], "O65": [10.12, 4.63, 4.69], "O66": [2.26, 0.35, 0.32], "O71": [3.06, 0.68, 7.15], "O81": [9.26, 0.93, 7.69], "O84": [4.59, 0.76, 9.37], "O85": [0.59, 1.75, 6.14], "O86": [4.02, 8.13, 6.37], "O88": [1.2, 8.7, 7.39], "O90": [2.38, 9.8, 5.16], "O91": [4.71, 0.72, 1.62], "Li106": [0.96, 0.4, 7.38]}}]}